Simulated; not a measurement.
{"formula": "Ca4Ag2ZnGa", "space_group": "R-3m", "property": "orbital make-up of the electronic states", "method": {"name": "r²SCAN, with Löwdin's projections of the states", "program": "our DFT code", "known_error": "In our tests on 61 crystals, our DFT code and VASP agreed within 0.05 eV on a centre and 1 point on a share nine times in ten, but another choice of orbitals often changes a share by 10 to 60% of itself, and typically moves a centre by 0.1 eV, or by 0.3 for an early metal's d and 0.7 for a metal's p."}, "notes": ["Our DFT code projects the states on free atoms' orbitals, made orthogonal by Löwdin's method, and our own script averages over energy, so counts and shares are approximate.", "A shell's centre is the mean energy of the middle 80% of its filled states, over all its element's atoms, and its marks are the means around their 10% and 90% points. Its count includes its share of the bonds, so a formally empty shell has one too.", "In our tests against measurement (in arXiv:1505.05245 and arXiv:2007.11150), r²SCAN put the d states of Zn and Cd 1.6 to 3.2 eV too high.", "Energies are from the Fermi level, and states are counted down to −12 eV, or −17 for Zn 3d, Ga 4s and Ga 4p. A shell may have gaps between its marks, so its centre is a mean and needn't be a level. Weight in a distant band can pull a mark far out, and the centre too.", "Densities of states are of both spins, and are converged to about 5%, except beside narrow peaks and in dips. Those at the Fermi level are averaged over about 0.1 eV, so beside a steep edge they take in its tail.", "The rest of the states lies in shells that aren't named, such as most elements' outer s, or in no orbital, as between the atoms. Most metals' empty p shells aren't projected on, so their neighbours' counts and shares take in part of that weight.", "The empty d shell of Ca is projected on for the shares, and not for the counts.", "The d shell of Ca is wide enough to take in part of the neighbours' states, so its weight at the Fermi level can be too high."], "structure": {"cell": {"a": 5.183, "c": 25.484}, "sites": [["Ca", "6c", 0, 0, 0.126], ["Ca", "6c", 0, 0, 0.3761], ["Ag", "6c", 0, 0, 0.2505], ["Zn", "3a", 0, 0, 0], ["Ga", "3b", 0, 0, 0.5]], "relaxed_in": "r²SCAN", "starting_structure": "a calculated one from the Alexandria database"}, "values": {"filled_shells": {"Ag 4d": {"electrons_per_atom": 9.9, "centre_eV": -4.88, "lower_mark_eV": -5.0, "upper_mark_eV": -4.7}, "Zn 3d": {"electrons_per_atom": 10.0, "centre_eV": -7.36, "lower_mark_eV": -7.4, "upper_mark_eV": -7.3}, "Ga 4s": {"electrons_per_atom": 1.7, "centre_eV": -5.7, "lower_mark_eV": -6.6, "upper_mark_eV": -2.8}, "Ga 4p": {"electrons_per_atom": 3.4, "centre_eV": -1.12, "lower_mark_eV": -3.3, "upper_mark_eV": -0.3}}, "states_at_the_fermi_level_per_eV_per_atom": 0.47, "mean_states_per_eV_per_atom_in_ranges_from_the_fermi_level": {"−1.5 to 0 eV": 0.51, "−0.3 to 0 eV": 0.49, "0 to 0.3 eV": 0.58, "0 to 1.5 eV": 0.47}, "shares_at_the_fermi_level_percent": {"Ca 3d": 49, "Ga 4p": 13, "Ag 4d": 2, "Ga 4s": 1, "the rest": 36}, "states_at_the_fermi_level_per_eV_per_atom_of_its_element": {"Ca 3d": 0.46, "Ag 4d": 0.036, "Zn 3d": 0.003, "Ga 4s": 0.026, "Ga 4p": 0.47}}, "ground_state": {"method": "r²SCAN", "program": "our DFT code", "energy_above_hull_meV_per_atom": 42, "magnetic_order": "none"}, "notes_on_the_results": {"notes": ["Within 1.5 eV of the Fermi level the density of states, per eV and atom and averaged over about 0.1 eV, is highest (0.94) at −0.55 eV. It stays above half of that from −0.83 to −0.18 eV. Within 1.5 eV of the Fermi level it is lowest (0.22) at the lower end of that range."]}, "run_times": {"this_property": ["Our DFT code, r²SCAN single point with density of states, 2 runs (8 atoms, 8×8×8 k-mesh, 15×15×15 k-mesh for the density of states): 30 to 37 s each on 16 vCPUs (AMD EPYC).", "Of these, the runs added for the analysis of the shells (methods run: r²SCAN) used 8.0 vCPU-minutes.", "Of these, the runs added for the analysis of the Fermi level (methods run: r²SCAN) used 9.9 vCPU-minutes.", "A calculation may also rest on runs that weren't added for it."]}}